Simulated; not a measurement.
{"material": "amorphous SiO₂/largely crystalline HfO₂ with an oxide layer of 50% In and 50% Li, at 3.6×10¹⁴ cations/cm²", "family": "thinner and thicker dipole layers between amorphous silica and largely crystalline hafnia", "design": {"dopant": "Li", "codopant": "In", "share": 50, "cations": 4}, "added_cations_1e14_per_cm2": {"In": 1.81, "Li": 1.81}, "method": "Learned potentials made this structure. NEP89 quenched the two films, and PET-MAD relaxed them, and then, with every mass set to 25 u, melted the middle of the stack at 5000 K, held it at 3200 K for 4.5 ps, cooled it to 1400 K in 9 ps and then to 100 K, and relaxed it. r²SCAN at 500 eV (PAW, Γ point, dipole correction) then relaxed it for up to 12 steps, towards 0.12 eV/Å. Atoms tagged 0 stayed where the potentials put them, and those tagged 2 moved as one body. The undoped stacks' and crystalline oxides' values were calculated beforehand in the DFT code, with the same PAW files. A threshold shift is the vacuum step of a blank, which is the same stack with a layer of HfO₂, less this stack's. The blank's layer has as many cations as this one. What HSE06 adds to the blank is taken from a blank with eight. No cell was tested for whether bonds still join the silica to the hafnia.", "check_against_measurements": "At this dose the method failed its check. With La, Al and Y, mean shifts from the blank were 0.165 V off, where predicting no shift gives 0.166, though the three came out in the measured order. From the stack with no layer, which wasn't the check's zero, they were 0.05 V off. The measured values were interpolated or scaled from other doses, and the other elements and quantities are unchecked at this one. No measured shift was compared for In. No measured shift was compared for Li.", "limits": "There is no silicon channel, gate metal or fixed charge, and the layer was put at the interface by hand. The potentials have no explicit long-range electrostatics. PET-MAD's energies favour large dipoles more than r²SCAN's do, so it probably exaggerates differences between layers. The slab's free faces can set its gap. The melt's height is fixed by an assumed volume for each oxide, which the added thickness mostly repeats.", "note": "This is one small glass. Its step scatters from glass to glass by 0.6 to 1.2 V, depending on the layer, so only the mean of many is a prediction. A state's shares are as the DFT code divides it among the atoms, and another division would give other shares.", "zero_of_the_shifts": "The blank only adds HfO₂ to HfO₂, which should shift nothing, yet its vacuum step lies 0.21 ± 0.05 V from that of the stack with no layer, for an unknown cause. So the zero of these shifts is unsure by about that much, and those from the blank were mostly more negative than the measured ones.", "threshold_shift_of_all_cells_V": {"mean": -0.477, "standard_error": 0.083, "cells": 128, "mean_from_the_stack_with_no_layer": -0.264}, "r2SCAN": {"vacuum_step_hafnia_less_silica_eV": -0.576, "slab_gap_eV": 3.862, "highest_filled_state_shares": {"O": 0.94, "Si": 0.0, "Hf": 0.04, "In": 0.02, "Li": 0.0}, "lowest_empty_state_shares": {"O": 0.59, "Si": 0.25, "Hf": 0.04, "In": 0.1, "Li": 0.02}, "threshold_shift_V": -0.087, "largest_force_left_eV_per_angstrom": 0.075, "dopants": {"In": {"effective_coordination_number": 4.21, "oxygen_bond_angstrom": 2.069, "share_of_its_oxygens_on_Si": 0.67, "share_of_its_oxygens_on_Hf": 0.33}, "Li": {"effective_coordination_number": 2.91, "oxygen_bond_angstrom": 1.974, "share_of_its_oxygens_on_Si": 0.75, "share_of_its_oxygens_on_Hf": 0.25}}, "Si_O_Si_bridges": 40, "oxygens_on_one_Si": 15, "O_O_bonds": 0}, "structure_from_the_learned_potentials": {"cell_angstrom": [10.5, 10.5, 27.0], "elements": "O O O O O O O O O Si O O Si Si O Si Si Si O O O O O O O Si O O O O O Si O O O O O O O O O O Si Si Si O Si O O O Si O O O Si Si O O Si Si Si O Si O Si Si O O Si O Si Si O Hf O O Hf Hf Hf O O Hf Hf O O O O Hf O O O O Hf Hf Hf Hf Hf O O O O Hf Hf O O O Hf O Hf O O O Hf Hf O O Hf O O Hf O Hf O O O Hf Hf O O O O O O Hf O O O O O O O O O O O In O O In O Li Li", "tags": "01101110110101000101001000100111001000011100110111111101000100000100111121112212122111121122111111222112222212221121222222121221111122122212111111111111", "positions_angstrom": [[2.528, 2.356, 7.558], [2.647, 7.97, 10.738], [9.202, 0.299, 10.347], [9.384, 2.866, 5.285], [3.697, 2.766, 17.57], [0.958, 4.211, 11.74], [2.036, 6.402, 13.371], [5.701, 1.542, 7.943], [4.589, 1.894, 10.138], [1.465, 7.749, 9.658], [9.777, 0.232, 5.555], [0.723, 6.462, 10.155], [1.121, 2.605, 8.332], [1.713, 7.092, 14.769], [4.651, 5.591, 5.015], [5.046, 5.304, 8.169], [5.757, 1.38, 6.33], [9.599, 9.442, 9.585], [10.267, 6.33, 7.37], [9.381, 2.655, 11.543], [6.161, 8.542, 7.673], [0.676, 4.146, 8.175], [4.516, 5.513, 11.816], [8.3, 8.687, 6.003], [2.06, 7.514, 8.156], [2.782, 2.344, 5.939], [3.195, 0.043, 11.377], [6.246, 7.569, 5.23], [6.214, 5.723, 7.138], [6.618, 9.932, 10.103], [0.678, 9.162, 9.793], [8.185, 7.334, 11.323], [2.756, 3.814, 5.251], [6.211, 10.37, 5.856], [7.264, 2.121, 10.022], [10.495, 1.789, 7.49], [9.468, 9.701, 8.009], [2.093, 6.323, 5.846], [4.251, 1.66, 5.717], [4.175, 9.438, 9.183], [0.912, 2.424, 9.915], [4.954, 8.296, 11.443], [6.706, 8.83, 6.176], [8.045, 3.649, 5.871], [3.691, 9.156, 10.75], [5.233, 0.981, 12.548], [3.29, 5.213, 5.834], [6.812, 6.613, 10.825], [8.831, 8.069, 9.99], [4.742, 6.427, 9.332], [4.05, 1.458, 11.608], [5.624, 3.988, 8.947], [7.881, 0.933, 12.517], [8.997, 6.206, 12.091], [1.117, 7.121, 6.885], [8.366, 1.488, 11.044], [1.428, 1.684, 5.29], [7.371, 4.934, 5.043], [9.78, 4.975, 8.137], [10.427, 3.558, 10.681], [6.162, 5.963, 5.532], [6.855, 2.518, 5.895], [9.676, 9.382, 6.438], [8.59, 4.231, 7.311], [10.389, 1.69, 5.859], [5.744, 9.417, 8.944], [3.717, 4.89, 7.364], [0.492, 8.458, 6.193], [5.22, 6.624, 10.918], [9.457, 4.54, 9.73], [5.849, 2.434, 9.315], [9.556, 7.522, 16.052], [3.434, 9.152, 21.985], [3.35, 4.36, 16.436], [10.402, 0.881, 18.122], [3.575, 3.982, 14.552], [1.685, 2.752, 21.555], [1.685, 8.001, 21.552], [10.416, 4.465, 16.277], [6.936, 6.712, 21.921], [6.712, 2.906, 17.869], [3.434, 5.337, 20.454], [5.185, 8.0, 21.553], [3.243, 8.058, 17.913], [9.714, 3.647, 14.551], [6.948, 3.49, 12.63], [3.337, 5.541, 18.263], [10.438, 0.087, 20.454], [0.103, 7.915, 17.23], [1.761, 5.872, 15.988], [10.432, 3.902, 21.978], [5.184, 9.467, 20.165], [1.814, 1.504, 17.689], [5.232, 1.549, 17.895], [3.568, 9.517, 16.546], [1.569, 6.846, 17.964], [8.059, 2.662, 14.017], [8.904, 5.989, 16.186], [10.436, 6.713, 21.921], [3.436, 1.462, 21.927], [1.685, 4.216, 20.163], [6.497, 9.888, 12.44], [7.215, 4.595, 16.823], [8.687, 9.471, 20.161], [1.687, 1.49, 19.973], [8.688, 6.742, 19.967], [8.685, 2.75, 21.548], [10.436, 9.154, 21.979], [8.542, 1.59, 17.739], [6.932, 3.901, 21.974], [5.182, 1.488, 19.967], [6.936, 1.461, 21.918], [6.872, 9.818, 16.029], [5.048, 6.813, 17.876], [5.185, 6.739, 19.969], [2.741, 8.223, 15.21], [5.183, 2.751, 21.548], [8.684, 4.219, 20.16], [8.69, 1.491, 19.965], [10.434, 5.336, 20.453], [1.687, 6.738, 19.969], [6.935, 0.084, 20.452], [5.061, 0.452, 16.246], [3.435, 3.904, 21.98], [5.556, 8.446, 16.863], [6.934, 5.336, 20.452], [3.435, 0.086, 20.458], [6.995, 0.261, 18.201], [2.069, 0.281, 16.236], [7.895, 8.534, 12.327], [8.028, 1.117, 15.783], [8.996, 3.485, 17.215], [1.688, 9.465, 20.161], [8.686, 8.003, 21.549], [6.175, 9.48, 14.268], [3.435, 6.711, 21.924], [10.435, 1.462, 21.924], [5.182, 4.217, 20.158], [0.092, 7.427, 14.739], [6.935, 9.152, 21.978], [6.756, 3.622, 15.157], [8.415, 8.608, 15.956], [0.292, 5.306, 18.228], [6.787, 5.802, 18.356], [5.178, 5.373, 16.433], [5.104, 3.952, 13.221], [3.484, 0.284, 18.359], [3.365, 2.783, 12.19], [0.453, 6.19, 12.177], [1.462, 3.213, 16.571], [2.048, 3.386, 13.385], [2.898, 4.426, 11.263]]}, "structure_after_r2SCAN": {"cell_angstrom": [10.5, 10.5, 27.0], "elements": "O O O O O O O O O Si O O Si Si O Si Si Si O O O O O O O Si O O O O O Si O O O O O O O O O O Si Si Si O Si O O O Si O O O Si Si O O Si Si Si O Si O Si Si O O Si O Si Si O Hf O O Hf Hf Hf O O Hf Hf O O O O Hf O O O O Hf Hf Hf Hf Hf O O O O Hf Hf O O O Hf O Hf O O O Hf Hf O O Hf O O Hf O Hf O O O Hf Hf O O O O O O Hf O O O O O O O O O O O In O O In O Li Li", "tags": "01101110110101000101001000100111001000011100110111111101000100000100111121112212122111121122111111222112222212221121222222121221111122122212111111111111", "positions_angstrom": [[2.528, 2.356, 7.558], [2.601, 7.969, 10.716], [9.118, 0.273, 10.382], [9.384, 2.866, 5.285], [3.111, 3.114, 17.551], [0.873, 4.208, 11.755], [1.623, 6.819, 13.429], [5.701, 1.542, 7.943], [4.447, 1.994, 10.078], [1.426, 7.733, 9.643], [9.777, 0.232, 5.555], [0.702, 6.414, 10.086], [1.121, 2.605, 8.332], [1.126, 7.457, 14.796], [4.651, 5.591, 5.015], [5.046, 5.304, 8.169], [5.757, 1.38, 6.33], [9.522, 9.425, 9.6], [10.267, 6.33, 7.37], [9.31, 2.644, 11.508], [6.161, 8.542, 7.673], [0.676, 4.146, 8.175], [4.305, 5.577, 11.816], [8.3, 8.687, 6.003], [2.06, 7.514, 8.156], [2.782, 2.344, 5.939], [3.023, 0.086, 11.256], [6.246, 7.569, 5.23], [6.214, 5.723, 7.138], [6.584, 9.891, 10.119], [0.596, 9.113, 9.813], [8.053, 7.318, 11.35], [2.756, 3.814, 5.251], [6.211, 10.37, 5.856], [7.169, 2.082, 10.063], [10.495, 1.789, 7.49], [9.468, 9.701, 8.009], [2.093, 6.323, 5.846], [4.251, 1.66, 5.717], [4.146, 9.439, 9.17], [0.894, 2.43, 9.916], [4.86, 8.331, 11.447], [6.706, 8.83, 6.176], [8.045, 3.649, 5.871], [3.609, 9.189, 10.73], [5.105, 0.884, 12.373], [3.29, 5.213, 5.834], [6.675, 6.613, 10.851], [8.729, 8.071, 10.031], [4.685, 6.427, 9.316], [3.915, 1.476, 11.527], [5.639, 3.998, 8.936], [7.772, 0.968, 12.566], [8.869, 6.15, 12.046], [1.117, 7.121, 6.885], [8.28, 1.472, 11.086], [1.428, 1.684, 5.29], [7.371, 4.934, 5.043], [9.78, 4.975, 8.137], [10.366, 3.534, 10.672], [6.162, 5.963, 5.532], [6.855, 2.518, 5.895], [9.676, 9.382, 6.438], [8.59, 4.231, 7.311], [10.389, 1.69, 5.859], [5.718, 9.383, 8.958], [3.717, 4.89, 7.364], [0.492, 8.458, 6.193], [5.082, 6.649, 10.922], [9.431, 4.529, 9.713], [5.787, 2.44, 9.319], [8.994, 7.857, 16.081], [2.811, 9.52, 22.001], [2.761, 4.679, 16.381], [9.792, 1.257, 18.138], [3.11, 4.142, 14.549], [1.062, 3.12, 21.571], [1.062, 8.368, 21.569], [9.818, 4.801, 16.304], [6.313, 7.079, 21.938], [6.08, 3.252, 17.821], [2.811, 5.704, 20.471], [4.562, 8.368, 21.57], [2.645, 8.405, 17.958], [9.196, 3.885, 14.596], [6.55, 3.432, 12.62], [2.744, 5.862, 18.26], [9.815, 0.455, 20.47], [-0.46, 8.238, 17.264], [1.194, 6.207, 15.985], [9.809, 4.27, 21.995], [4.56, 9.835, 20.182], [1.21, 1.878, 17.702], [4.619, 1.88, 17.904], [2.952, 9.873, 16.596], [0.997, 7.161, 17.982], [7.627, 2.8, 14.105], [8.32, 6.328, 16.182], [9.812, 7.081, 21.937], [2.813, 1.83, 21.944], [1.062, 4.584, 20.179], [6.416, 9.895, 12.476], [6.597, 4.94, 16.804], [8.064, 9.839, 20.178], [1.064, 1.857, 19.989], [8.065, 7.11, 19.983], [8.062, 3.118, 21.564], [9.813, 9.522, 21.995], [7.936, 1.951, 17.78], [6.309, 4.268, 21.99], [4.558, 1.856, 19.983], [6.313, 1.829, 21.934], [6.279, 10.106, 16.082], [4.433, 7.134, 17.89], [4.562, 7.107, 19.986], [2.116, 8.606, 15.277], [4.56, 3.118, 21.564], [8.061, 4.587, 20.176], [8.067, 1.859, 19.982], [9.811, 5.704, 20.469], [1.064, 7.106, 19.986], [6.312, 0.452, 20.468], [4.475, 0.773, 16.233], [2.812, 4.271, 21.997], [4.94, 8.771, 16.88], [6.311, 5.704, 20.469], [2.812, 0.453, 20.475], [6.38, 0.621, 18.227], [1.477, 0.673, 16.248], [7.756, 8.475, 12.405], [7.451, 1.425, 15.811], [8.385, 3.829, 17.229], [1.065, 9.832, 20.177], [8.063, 8.371, 21.566], [5.847, 9.636, 14.275], [2.812, 7.079, 21.941], [9.812, 1.829, 21.941], [4.559, 4.585, 20.175], [-0.485, 7.768, 14.767], [6.312, 9.52, 21.994], [6.248, 3.968, 15.079], [7.86, 8.955, 16.071], [-0.311, 5.642, 18.236], [6.172, 6.127, 18.353], [4.579, 5.712, 16.412], [4.777, 4.088, 13.331], [2.875, 0.643, 18.373], [3.239, 2.756, 12.218], [0.325, 6.19, 12.081], [0.876, 3.573, 16.591], [1.823, 3.283, 13.34], [2.794, 4.355, 11.192]]}, "run_times": ["melt and quench of 2 cells with the learned potential PET-MAD, 64 runs (152 atoms): 3,425 to 6,943 s each on 4 vCPUs (AMD EPYC, Intel Xeon).", "r²SCAN relaxation, 128 runs (152 atoms): 103 to 882 s each on 16 vCPUs (AMD EPYC, Intel Xeon).", "HSE06 single point, 4 runs (152 atoms): 341 to 690 s each on 16 vCPUs (AMD EPYC, Intel Xeon)."]}